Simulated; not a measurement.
{"formula": "BaZn2F6", "space_group": "P-31m", "property": "elastic stiffness", "method": {"name": "r²SCAN, from the stresses under strains of about 1% with the atoms relaxed, at 0 K", "program": "dft", "known_error": "In our tests of r²SCAN on semiconductors and insulators without moments, the bulk modulus was typically 6% from the measured one (167 crystals), and the shear modulus 4%, mostly too high (57)."}, "notes": ["The constants are the independent ones, in Voigt's notation, with x along a and y in the plane of a and b.", "The first three moduli are a polycrystal's, as Hill's means of Reuss's and Voigt's bounds, and they give the sound speeds and the Debye temperature. The hydrostatic bulk modulus is a single crystal's, in the limit of zero pressure. The minimum conductivity is Cahill's estimate of what vibrations alone would carry in the same solid fully disordered, at high temperature, and isn't the crystal's.", "An elastically stable crystal can still have unstable vibrations.", "The remaining notes are on the crystal's structure and ground state.", "The gap of a halide in r²SCAN is typically 25 to 35% too narrow, by our tests."], "structure": {"cell": {"a": 5.37, "c": 5.565}, "sites": [["Ba", "1a", 0, 0, 0], ["Zn", "2d", "1/3", "2/3", 0.5], ["F", "6k", 0.3799, 0, 0.2948]], "relaxed_in": "r²SCAN", "starting_structure": "a calculated one from the Alexandria database"}, "values": {"bulk_modulus_GPa": 66.9, "shear_modulus_GPa": 21.9, "young_modulus_GPa": 59.3, "poisson_ratio": 0.35, "elastically_stable": true, "elastic_constants_GPa": {"C11": 103, "C12": 59.8, "C13": 50.6, "C33": 81.1, "C44": 30.7, "C15": 13.4}, "density_g_per_cm3": 4.56, "hydrostatic_bulk_modulus_GPa": 66.0, "bulk_modulus_bounds_GPa": [66.0, 67.7], "shear_modulus_bounds_GPa": [18.8, 25.1], "universal_anisotropy_index": 1.7, "bulk_over_shear_modulus": 3.05, "young_moduli_along_x_y_z_GPa": [48.3, 48.3, 49.7], "linear_compressibilities_along_x_y_z_per_TPa": [3.76, 3.76, 7.64], "longitudinal_sound_speed_km_per_s": 4.59, "transverse_sound_speed_km_per_s": 2.19, "mean_sound_speed_km_per_s": 2.46, "debye_temperature_K": 295, "minimum_lattice_thermal_conductivity_W_per_m_K": 0.8}, "ground_state": {"method": "r²SCAN", "program": "dft", "energy_above_hull_meV_per_atom": 24, "magnetic_order": "none"}, "run_times": {"this_property": ["r²SCAN relaxation in a fixed cell for the elastic constants, 4 runs (9 atoms, 150 k-points): from 8 s (3 steps) to 10 s (4 steps) on 16 vCPUs (AMD EPYC), summing to 35 s.", "r²SCAN relaxation in a fixed cell for the elastic constants (9 atoms, 150 k-points, 1 step): 9 s on 4 vCPUs (Intel Xeon).", "Together these used 9.9 vCPU-minutes."]}}